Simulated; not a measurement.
{"formula": "Cd3BeS4", "space_group": "I-42m", "property": "barrier to an ion's migration", "of": {"ion": "Be", "charge": 2, "mechanism": "interstitial", "path": "the easiest"}, "method": {"name": "r²SCAN in a supercell, on paths from nudged elastic bands in the learned potential PET-MAD", "program": "The DFT code, with UPET 0.3.1 and ASE 3.30 for the paths", "known_error": "For insulators' own interstitials we have compared only four barriers with measurements, and plain r²SCAN was 0.2 to 0.4 eV too low for F in three fluorites, and 0.06 for Ag in AgBr; the highest of those barriers is about 1.0 eV."}, "notes": ["The barrier is the least energy, above the lowest form of one isolated interstitial, at which the hops that were found join into an endless path. The energy to make the interstitial, its binding to other defects, and zero-point motion are left out.", "The potential's own figures, the hops' lengths and the size corrections come from structures that the learned potential PET-MAD relaxed and DFT didn't. The potential was trained on r²SCAN, and has no notion of charge.", "Each energy has its own size correction, for the strain between the defect and its periodic copies, which the potential finds in a cell of 320 atoms.", "The search follows a limited number of forms and hops, and can miss a lower path.", "Fixed settings of the search for hops, unless a run says otherwise: BFGS relaxes the defect's forms to 0.015 eV/Å or for 150 steps, whichever comes first. Each hop is first relaxed halfway along, in up to 5 of the roomiest ways past the atoms in between. Only hops that may bear on a barrier, and a few more, get a band, by one of those ways. Another way gets one only if its middle lies below that band's top, so a lower way can be missed. A band starts with 5 to 9 images between its ends, and has springs of 1 eV/Å² and the improved tangent. FIRE moves it to 0.3 eV/Å or for 25 steps, and then, with its top image climbing and looser limits for the others, to 0.04 eV/Å or for 80 steps. A band that passes a resting place is split there. A top image that hasn't settled is then moved on its own, by BFGS. A hop is given up if its ends relax to other places, if over 0.12 eV/Å is left on its top image, or if an atom jumps over 2.2 Å between images. In a larger cell BFGS relaxes each form and saddle to 0.01 eV/Å or for 110 steps, with a saddle kept from moving along its unstable mode, or along its band if none is found. It counts as lost there if its fastest atom's distance to one of its 4 nearest neighbours changes by over 0.3 Å. Any band still running 120 minutes into the search is stopped, and so is any relaxation at 180 minutes.", "Fixed settings of the denser bands in PET-MAD: up to 12 hops that still have no saddle, and may decide the easiest path or the barrier that was asked for, get such bands from two starts, and keep the lower. Those have 7 to 35 images between their ends, whatever number the run has set, and springs of 5 eV/Å². FIRE moves them whole for up to 250 steps, and only then do their top images climb, by BFGS. They are given up 220 minutes into the search, and in this potential the search's other two limits on time are 180 minutes longer than usual.", "Fixed settings of DFT's correction of a hop: it takes up to 10 quasi-Newton steps, which start from the potential's force constants and move no atom over 0.2 Å. They end once the next is predicted to change the energy by under 0.02 eV, or 0.06 after the last that is allowed, and that change is added. A saddle whose first forces reach 0.15 eV/Å (rms) is also tested by a step off it, if any step is left.", "The remaining notes are on the crystal's structure and ground state.", "The gap in r²SCAN is typically 20 to 30% too narrow, by our tests."], "structure": {"cell": {"a": 5.634, "c": 11.119}, "sites": [["Cd", "2a", 0, 0, 0], ["Cd", "4d", 0, 0.5, 0.25], ["Be", "2b", 0, 0, 0.5], ["S", "8i", 0.2186, 0.2186, 0.3887]], "relaxed_in": "r²SCAN", "starting_structure": "a calculated one from the Alexandria database"}, "values": {"barrier_eV": 1.28, "path_crosses_the_crystal": "in the ab plane", "hops_calculated_in_DFT": [{"between": "form A and form A", "atoms_move_by_Å": [2.81, 2.81], "saddle_above_the_lowest_form_eV": 1.28}, {"between": "form A and form A", "atoms_move_by_Å": [2.82, 2.81], "saddle_above_the_lowest_form_eV": 1.3}, {"between": "form A and form B", "atoms_move_in_step": false, "atoms_move_by_Å": [2.81, 2.31], "saddle_above_the_lowest_form_eV": 1.35}, {"between": "form A and form B", "atoms_move_by_Å": [2.81, 2.31], "saddle_above_the_lowest_form_eV": 1.35}, {"between": "form A and form A", "length_Å": 3.98, "direction": "along ⟨110⟩", "saddle_above_the_lowest_form_eV": 1.46}, {"between": "form A and form B", "length_Å": 3.37, "saddle_above_the_lowest_form_eV": 1.49}], "neighbours_of_the_ion_that_moves_farthest": {"at_the_limiting_saddle": "3 S at 1.96 to 2.11 Å and 1 Be at 2.30 Å", "nearest_other_atom_there": "Cd at 3.32 Å", "nearest_S_there_had_they_not_moved": "1.78 to 2.17 Å"}, "size_correction_in_the_barrier_eV": 0.0, "by_the_learned_potential_alone": {"barrier_eV": 1.38, "energies_along_the_limiting_hop_without_size_correction_eV": [0.0, 0.27, 0.75, 1.37, 1.06, 1.38, 0.79, 0.23, 0.0], "limiting_hop_bows_by_Å": 0.9}}, "ground_state": {"method": "r²SCAN", "program": "dft", "energy_above_hull_meV_per_atom": 32, "magnetic_order": "none"}, "notes_on_the_results": {"notes": ["The supercell has 64 atoms and repeats every 11.3 Å, with the crystal's lattice held. The interstitial is made by adding Be²⁺, against a uniform background charge, so no polaron goes with it.", "As the potential relaxes it, without DFT, the interstitial can rest in several forms. Form A is at (0.00, 0.50, 0.50), with 4 S at 2.17 Å, 4 Cd at 3.05 to 3.09 Å and 2 Be at 2.80 Å. Form B, which is 0.35 eV higher, is at (0.06, 0.06, 0.70), with 3 S at 2.01 to 2.05 Å, 3 Cd at 2.83 to 3.31 Å and 1 Be at 2.50 Å.", "In the potential, and before any correction for the cell's size, the limiting hop has a resting place on the way, 0.32 eV below the saddle.", "On the potential's interstitial and saddle, r²SCAN found forces of 0.09 eV/Å (rms). Relaxing them in r²SCAN moved atoms by up to 0.06 Å. That took 1 step for the interstitial and 1 step for the saddle.", "Of 15 candidate hops, the potential has a finished band for 13. The search dropped 1 of the 15 beforehand, for lying over about 5 eV halfway or for sliding to another resting place. With no correction for the cell's size, it has the limiting hop's top at 1.38 eV. The lowest hops that this calculation left to the potential are one from form B to form B, of 0.97 Å along ⟨110⟩, with its top at 0.70 eV; one from form B to form B, in which 2 atoms move together, by 2.31 and 2.31 Å, at 1.50 eV; one from form A to form B, of 4.14 Å, at 1.66 eV. Those with no finished band include one from form B to form B, of 3.68 Å, whose roughly relaxed middle lies at 2.39 eV.", "Joining hops into one network in all three directions takes 1.65 eV, by a calculation that rests partly on structures which only the potential relaxed.", "In the supercell the potential has 1.38 eV for the saddle that limits its own easiest path, and on the same structures, with no atom moved, a second potential, PET-OMat, has 1.20 eV."]}, "run_times": {"this_property": ["The learned potential PET-MAD, relaxations and nudged elastic bands for an interstitial's hops, then single points of the smaller cell in PET-OMat (65 atoms, at least 13 paths, minima and saddles relaxed again with 321 atoms): 70 min on 16 vCPUs (Intel Xeon).", "The learned potential PET-MAD, finite-difference Hessian to precondition DFT's steps, 7 runs (65 atoms): 40 to 50 s each on 4 vCPUs, summing to 5.2 min.", "r²SCAN single point, 16 runs (65 atoms, 1 k-point, charged cell): 16 to 48 s each on 4 vCPUs, summing to 7.3 min.", "Together these used 19 vCPU-hours."]}}